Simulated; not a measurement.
{"formula": "Ni2GaO4", "space_group": "Fd-3m", "property": "surface energy and work function", "of": {"face": "(1 0 0)", "termination": "half a plane of Ga, with Ni2O4 at 1.02 Å beneath it as cut"}, "method": {"name": "r²SCAN on a slab", "program": "dft", "known_error": "In our r²SCAN tests on four faces of Fe and Ni, work functions were 0.25 to 1.0 eV too low, and Fe's mean surface energy matched measurement; other magnets' are untested."}, "notes": ["The slab was started in the crystal's magnetic order, and no other was tried at the face.", "The surface stress is rough: in our test on one face of a metal, it went from 0.8 to 1.9 N/m with the mesh and the thickness.", "The moments are sizes, for each element's outermost atoms, however deep those lie. Each is within a sphere whose radius is about 0.4 of its atom's shortest bond, so a change in that bond at the face changes the value by that alone.", "The cut leaves half of one plane on each side, and a face that ends in a whole plane can have very different values.", "The cut breaks 11.9 Ni–O (1.99 Å) and 6.0 Ga–O (1.87 Å) bonds per nm², for the two new faces together.", "The slab's atoms weren't shaken in DFT, so any distortion that orders the orbitals at the face may have been missed. In our tests with a U on six faces whose ions have a choice of orbitals, shaking lowered two surface energies, by 12 and 23%.", "The slab is bare and stoichiometric. A learned potential (PET-OMat) chose its cut and starting positions, from which r²SCAN relaxed it. A reconstruction may have been missed, and no other thickness was tried.", "The remaining notes are on the crystal's structure and ground state.", "Without a U, r²SCAN can turn an insulating oxide or halide with moments into a metal.", "r²SCAN can give a metal moments that are too large, or that the real one lacks, and can choose the wrong order."], "caution": "Some of these results are doubtful; see the notes after them.", "values": {"surface_energy_J_per_m2": 1.27, "work_function_eV": 5.66, "tensile_surface_stress_averaged_over_directions_N_per_m": 0.4, "outer_atoms_move_out_from_slab_middle_A": {"Ga": -1.21}, "moment_within_spheres_of_topmost_atoms_μB": {"Ni": 1.08}, "their_moment_within_spheres_in_the_crystal_μB": {"Ni": 1.33}}, "structure": {"origin_choice": 2, "cell": {"a": 8.191}, "sites": [["Ni", "16c", 0, 0, 0], ["Ga", "8b", 0.375, 0.375, 0.375], ["O", "32e", 0.2431, 0.2431, 0.2431]], "relaxed_in": "r²SCAN", "starting_structure": "a calculated one from the Open Quantum Materials Database", "slab": {"atoms": 84, "thickness_A": 12.3, "surface_cell": {"a": 8.19, "b": 8.19, "gamma": 90.0}}}, "ground_state": {"method": "r²SCAN", "program": "dft", "energy_above_hull_meV_per_atom": 15, "magnetic_order": "ferromagnetic"}, "notes_on_the_results": {"notes": ["Relaxing forms new Ga–O bonds of 1.96 Å in place of severed ones.", "It moves Ga atoms by up to 1.2 Å, so the values are of a face that has rearranged, and may no longer end as it was cut.", "In r²SCAN+U (U = 2.4 eV on Ni) the crystal is a metal. Here it's relaxed and cut without the U, which our slabs keep only for closed shells, or for magnets with a clear gap. The slab's d or f electrons may still have settled in other orbitals than the crystal's, which isn't checked directly.", "Another cut of this face gives 1.32 J/m², as the mean of its two sides.", "Another cut of this face gives 1.29 J/m², as the mean of its two sides.", "The remaining notes are on the crystal's structure and ground state.", "Learned potentials relaxed some other structures of this formula and put them higher, and DFT didn't calculate them, so one may still be lower."]}, "run_times": {"this_property": ["The learned potential PET-OMat, first guess at the structure, which DFT may not use (14 atoms): 9 s on 4 vCPUs (AMD EPYC).", "The learned potential PET-OMat, screening and relaxations of candidate slabs, 4 runs: from 78 s (at most 96 atoms, 1 face) to 3.7 min (at most 134 atoms, 2 faces) on 16 vCPUs, summing to 11 min.", "r²SCAN relaxation in a fixed cell, 5 runs (spin-polarised, cell with vacuum): from 75 s (42 atoms, 49 k-points, 6 steps) to 4.9 min (84 atoms, 25 k-points, 7 steps) on 16 vCPUs, summing to 17 min.", "r²SCAN single point, 9 runs (spin-polarised): from 64 s (14 atoms, 1,400 k-points) to 6.5 min (84 atoms, 60 k-points, cell with vacuum) on 16 vCPUs, summing to 34 min.", "r²SCAN single point (14 atoms, 1,600 k-points, spin-polarised): 2.0 min on 4 vCPUs (Intel Xeon 6975P-C).", "r²SCAN single point (56 atoms, 70 k-points, spin-polarised, cell with vacuum): 7 s on one H100 GPU.", "r²SCAN single point, 2 runs (spin-polarised): 1.8 min (14 atoms, 1,610 k-points) and 3.6 min (56 atoms, 70 k-points, cell with vacuum) on 16 vCPUs (AMD EPYC).", "r²SCAN relaxation in a fixed cell, 2 runs (56 atoms, 35 k-points, spin-polarised, cell with vacuum): 2.5 min (6 steps) and 3.7 min (9 steps) on 16 vCPUs.", "Together these used 20 vCPU-hours and 7 s of an H100.", "These runs were for 7 cuts of its faces together."]}}